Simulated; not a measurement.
{"formula": "TlEuCl3", "space_group": "Cmcm", "property": "magnetic ground state among collinear orders", "method": {"name": "r²SCAN+rVV10", "program": "dft", "known_error": "On compounds whose moments are Eu's in our tests, it told rightly whether a magnet has a net moment or is an antiferromagnet in 40 of 65, gave a net moment to 25 of the 51 antiferromagnets, and gave moments to all 6 that have no magnetic order. Its competing phases and elements may have used any of our builds. Put on one zero, their energies agreed within 0.13 meV per atom in nine of ten, but about one magnetic run in fifty ended in another state."}, "notes": ["The moments are spins alone, and a site's is that within a sphere whose radius is about 0.4 of its atom's shortest bond.", "The values with spin–orbit coupling rest on a further run, with no atom moved and the spins started along c. All the others leave it out.", "r²SCAN can make the volume of a compound of divalent Eu 5% too small.", "r²SCAN puts europium's filled 4f states too high, so the real gap may be much wider than r²SCAN's.", "The ground state's two gaps alone don't show whether spin–orbit coupling has inverted the bands.", "With spin–orbit coupling a gap in r²SCAN+rVV10 is usually too narrow, unless the bands are inverted, so it needn't be nearer the real one than the gap without."], "caution": "Some of these results are doubtful; see the notes after them.", "values": {"magnetic_order": "ferromagnetic", "kind_of_order_is_decided_in_this_method": false, "net_moment_μB_per_formula_unit": 7.0, "magnetisation_T": 0.55, "site_moments_μB": {"Eu": 6.84}, "with_spin_orbit": {"sizes_of_spin_moments_μB": {"Eu": 6.81}, "net_spin_moment_μB_per_formula_unit": 6.98}, "without_it_on_the_same_k_points": {"sizes_of_spin_moments_μB": {"Eu": 6.84}, "net_spin_moment_μB_per_formula_unit": 7.0}, "list_of_orders": [{"order": "parallel spins", "energy_meV_per_magnetic_atom": 0}, {"order": "spins opposed in none of the Eu–Eu pairs at 4.23 Å, none at 5.29 Å and all at 6.96 Å", "energy_meV_per_magnetic_atom": 0.2}, {"order": "spins opposed in none of the Eu–Eu pairs at 4.23 Å, half at 5.29 Å and none at 6.96 Å", "energy_meV_per_magnetic_atom": 0.6}, {"order": "spins opposed in none of the Eu–Eu pairs at 4.23 Å, half at 5.29 Å and all at 6.96 Å", "energy_meV_per_magnetic_atom": 0.7}, {"order": "spins opposed in all of the Eu–Eu pairs at 4.23 Å, none at 5.29 Å and half at 6.96 Å", "energy_meV_per_magnetic_atom": 4.1}]}, "structure": {"cell": {"a": 4.225, "b": 13.256, "c": 10.577}, "sites": [["Tl", "4c", 0, 0.2515, 0.25], ["Eu", "4a", 0, 0, 0], ["Cl", "4c", 0, 0.9262, 0.25], ["Cl", "8f", 0, 0.3608, 0.5516]], "relaxed_in": "r²SCAN+rVV10", "starting_structure": "a calculated one from the Open Quantum Materials Database"}, "ground_state": {"method": "r²SCAN+rVV10", "program": "dft", "energy_above_hull_meV_per_atom": 44}, "notes_on_the_results": {"notes": ["By their coarse meshes of k-points, the list's energies can be several meV off.", "The magnetic order is undecided, since the lowest states are too close to rank with confidence. One of them has opposed spins and no net moment, and the values are for another.", "This is the lowest state found from nine collinear starts. The list's distances and energies, per Eu, are from rougher runs with fewer k-points, on the structure relaxed from parallel spins. With the full k-points, and relaxed only where that promised a gain, the best other state lies 0.2 meV per Eu higher. The gap depends on the order: in r²SCAN+rVV10 and on the same k-points, another state, with opposed spins and no net moment, has a gap that is 0.09 eV wider. The list leaves out further states, from +1.2 up."]}}